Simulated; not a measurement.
{"formula": "Mg2Cd3TeS4", "space_group": "I-4m2", "property": "point defect", "of": {"defect": "In on Cd's site", "site": ["Cd", "4e", 0, 0, 0.1875]}, "method": {"name": "HSE06 supercell at one k-point, with the atoms held where r²SCAN+rVV10 left them after a search in PBEsol, and corrected for its size", "program": "VASP 6.6.1, with our DFT code for the band gap and the permittivities, and pydefect 0.10.1 for the correction"}, "notes": ["Charges from +1 to −1 were calculated, in a supercell of 90 atoms whose images lie 12.6 Å apart. There, at one mean-value k-point, away from Γ, VASP relaxed 13 defect structures with PBEsol, and then, with r²SCAN+rVV10, the best at each charge that the defect held. A relaxation stops, often at its first step in the second functional, once it is predicted to gain under 4 meV more in the first or 8 meV in the second, and that gain is counted. One that runs out of steps may have up to 50 meV left. The size correction (after Kumagai and Oba) uses a static permittivity of 8.2 to 8.3 by axis. Of two sites it is on the one that is lowest at a charge of +1, by 0.10 eV in PBEsol. Its other charges were started only there, and on another site its levels may differ.", "Only the nearest neighbours are listed, so longer bonds may be left out.", "A shallow level's depth isn't the hybrid's own, since the model takes its mass and permittivity from the study in r²SCAN.", "The remaining notes are on the crystal's structure and ground state.", "The gap in r²SCAN+rVV10 is typically 20 to 30% too narrow, by our tests."], "values": {"host_band_gap_eV": 1.77, "stable_charges": [1, 0], "further_charges_may_be_stable": true, "transition_levels": [{"charges": "+1/0", "above_valence_band_eV": 1.73, "below_conduction_band_eV": 0.04, "kind": "shallow donor"}]}, "structure": {"cell": {"a": 4.211, "c": 28.906}, "sites": [["Mg", "4e", 0, 0, 0.4066], ["Cd", "2a", 0, 0, 0], ["Cd", "4e", 0, 0, 0.1875], ["Te", "2c", 0, 0.5, 0.25], ["S", "4f", 0, 0.5, 0.0495], ["S", "4f", 0, 0.5, 0.6375]], "relaxed_in": "r²SCAN+rVV10", "starting_structure": "a calculated one, made by putting other elements into a structure from the Materials Project or the Crystallography Open Database and relaxing it with the learned potential PET-OMat"}, "ground_state": {"method": "r²SCAN+rVV10", "program": "our DFT code", "energy_above_hull_meV_per_atom": 51, "magnetic_order": "none"}, "notes_on_the_results": {"notes": ["VASP then ran HSE06 on four of the defect's structures and on the perfect cell, with the atoms held. Those are the states that were stable in r²SCAN or might become so, and the hybrid hasn't tested any other charge. The valence-band top is the perfect cell's highest level, moved by r²SCAN's step from its k-point to the true top, and the gap of 1.8 eV is HSE06's by our DFT code. These values leave out spin–orbit coupling, which narrows the ground state's gap by 0.09 eV.", "As the Fermi level rises through the gap, the defect's charge goes from +1 to 0. (+1/0) is shallow: no deeper state of its electron was found, and a hydrogen-like model with a calculated band mass of 0.2 free-electron masses binds it by roughly 0.039 eV. No negative state was found to be stable in the gap (but no starting structure put a second electron into the first one's distortion).", "Counting from the valence-band top, the study from r²SCAN+rVV10's energies, in the same gap, has (+1/0) at 1.54 eV. That study's energy at a charge of 0 isn't plain r²SCAN's, whose self-interaction tends to spread a carrier. The trapped electron's energy is taken from its orbital, as calculated in the same structure without that carrier. Not all of that study's levels are settled.", "At a charge of +1, it has 2 S at 2.51 Å and 2 Te at 2.70 to 2.75 Å, where Cd had 2 S at 2.55 Å and 2 Te at 2.77 Å."], "on_the_method": {"known_error": "Twenty donors' levels were 0.13 eV from measured ones on average, but the eight deeper than 0.1 eV were 0.3 off and the worst 1.2."}}, "run_times": {"this_property": ["Our DFT code, r²SCAN single point, 2 runs (10 atoms): 8 s (49 k-points) and 33 s (243 k-points) on 4 vCPUs (Intel Xeon).", "Our DFT code, r²SCAN single point with band energies, 2 runs (10 atoms, 49 k-points): 5 s (bands at 8 k-points) and 15 s (bands at 34 k-points) on 4 vCPUs (AMD EPYC).", "Our DFT code, HSE06 single point with band energies (10 atoms, 81 k-points, bands at 1 k-point): 97 s on 16 vCPUs (AMD EPYC).", "Our DFT code, r²SCAN single point with band energies (10 atoms, 81 k-points, bands at 4 k-points): 11 s on 4 vCPUs (AMD EPYC).", "Our DFT code, r²SCAN DFPT Γ-point phonons, permittivity and Born charges with their ground state (10 atoms, 81 k-points, 200-point k-mesh for the density and further k-points of its own for the field's response): 67 s on 16 vCPUs (AMD EPYC).", "pydefect, finite-size charge corrections, 20 runs: 2 to 5 s each on 4 vCPUs (AMD EPYC), summing to 58 s.", "Its runs, timed or not, include those on the perfect crystal, and the semilocal search for the defect's structures."]}}